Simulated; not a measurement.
{"formula": "NaAlI4", "space_group": "Pnma", "property": "infrared spectrum", "method": {"name": "r²SCAN+rVV10, from the harmonic vibrations at Γ and the Born charges, with the response to a field in r²SCAN", "program": "dft", "known_error": "In our tests of r²SCAN on 200 measured infrared and Raman lines of 41 crystals, half of the frequencies were within 1.6% and nine in ten within 7%, soft ones worst, but no intensity was compared with a measurement."}, "notes": ["By symmetry, the optical modes are 11Ag + 7B1g + 11B2g + 7B3g, seen in Raman spectra alone; 10B1u + 6B2u + 10B3u, seen in infrared spectra alone; and 7Au, seen in neither.", "Only a few kinds of bond are examined in naming a mode's motion, so it may also stretch others.", "The lines are at their harmonic, transverse frequencies. Stability away from Γ wasn't calculated. Intensities are areas, averaged over directions and for a mole of the formula as it's written. A relative one has the largest as 100, and is null where symmetry forbids the line. Brackets give the direction of the field that is absorbed. Only the main shares of the kinetic energy are given.", "The values leave out spin–orbit coupling.", "The remaining notes are on the crystal's structure and ground state.", "The gap of a halide in r²SCAN+rVV10 is typically 25 to 35% too narrow, by our tests.", "With spin–orbit coupling a gap in r²SCAN+rVV10 is usually too narrow, so it needn't be nearer the real one than the gap without."], "caution": "Some of these results are doubtful; see the notes after them.", "values": {"infrared_active_lines": 26, "strongest_line_cm-1": 314, "its_intensity_km_per_mol": 228, "total_intensity_km_per_mol": 855, "highest_polar_longitudinal_frequency_cm-1": 367, "lines": [{"frequency_cm-1": 16, "symmetry": "B3g", "relative_intensity": null, "raman_active": true, "kinetic_energy": "I 75%, Na 24%", "motion": "turns AlI₄ groups"}, {"frequency_cm-1": 17, "symmetry": "Au", "relative_intensity": null, "raman_active": false, "kinetic_energy": "I 95%", "motion": "shifts AlI₄ groups"}, {"frequency_cm-1": 19, "symmetry": "B1g", "relative_intensity": null, "raman_active": true, "kinetic_energy": "I 97%", "motion": "turns AlI₄ groups"}, {"frequency_cm-1": 22, "symmetry": "Au", "relative_intensity": null, "raman_active": false, "kinetic_energy": "I 98%", "motion": "turns AlI₄ groups"}, {"frequency_cm-1": 23, "symmetry": "B2u (∥ b)", "relative_intensity": 4, "raman_active": false, "kinetic_energy": "I 81%, Na 19%", "motion": "turns AlI₄ groups"}, {"frequency_cm-1": 24, "symmetry": "Ag", "relative_intensity": null, "raman_active": true, "kinetic_energy": "I 94%", "motion": "turns AlI₄ groups"}, {"frequency_cm-1": 28, "symmetry": "B3g", "relative_intensity": null, "raman_active": true, "kinetic_energy": "I 95%", "motion": "shifts AlI₄ groups"}, {"frequency_cm-1": 29, "symmetry": "B3u (∥ a)", "relative_intensity": 0, "raman_active": false, "kinetic_energy": "I 91%", "motion": "shifts AlI₄ groups"}, {"frequency_cm-1": 32, "symmetry": "B1g", "relative_intensity": null, "raman_active": true, "kinetic_energy": "I 94%", "motion": "shifts AlI₄ groups"}, {"frequency_cm-1": 34, "symmetry": "B3g", "relative_intensity": null, "raman_active": true, "kinetic_energy": "I 98%", "motion": "turns AlI₄ groups"}, {"frequency_cm-1": 34, "symmetry": "Ag", "relative_intensity": null, "raman_active": true, "kinetic_energy": "I 92%", "motion": "shifts AlI₄ groups"}, {"frequency_cm-1": 35, "symmetry": "B1u (∥ c)", "relative_intensity": 0, "raman_active": false, "kinetic_energy": "I 95%"}, {"frequency_cm-1": 36, "symmetry": "B2u (∥ b)", "relative_intensity": 0, "raman_active": false, "kinetic_energy": "I 100%", "motion": "turns AlI₄ groups"}, {"frequency_cm-1": 37, "symmetry": "B2g", "relative_intensity": null, "raman_active": true, "kinetic_energy": "I 92%", "motion": "turns AlI₄ groups"}, {"frequency_cm-1": 38, "symmetry": "Au", "relative_intensity": null, "raman_active": false, "kinetic_energy": "I 99%", "motion": "turns AlI₄ groups"}, {"frequency_cm-1": 39, "symmetry": "B1g", "relative_intensity": null, "raman_active": true, "kinetic_energy": "I 99%", "motion": "turns AlI₄ groups"}, {"frequency_cm-1": 40, "symmetry": "B1u (∥ c)", "relative_intensity": 0, "raman_active": false, "kinetic_energy": "I 96%"}, {"frequency_cm-1": 41, "symmetry": "Ag", "relative_intensity": null, "raman_active": true, "kinetic_energy": "I 89%", "motion": "shifts AlI₄ groups"}, {"frequency_cm-1": 42, "symmetry": "B2g", "relative_intensity": null, "raman_active": true, "kinetic_energy": "I 93%", "motion": "shifts AlI₄ groups"}, {"frequency_cm-1": 47, "symmetry": "B3u (∥ a)", "relative_intensity": 0, "raman_active": false, "kinetic_energy": "I 97%", "motion": "turns AlI₄ groups"}, {"frequency_cm-1": 49, "symmetry": "Au", "relative_intensity": null, "raman_active": false, "kinetic_energy": "I 100%", "motion": "bends AlI₄ groups"}, {"frequency_cm-1": 51, "symmetry": "B2g", "relative_intensity": null, "raman_active": true, "kinetic_energy": "I 95%"}, {"frequency_cm-1": 51, "symmetry": "B1g", "relative_intensity": null, "raman_active": true, "kinetic_energy": "I 99%", "motion": "bends AlI₄ groups"}, {"frequency_cm-1": 57, "symmetry": "B2u (∥ b)", "relative_intensity": 2, "raman_active": false, "kinetic_energy": "I 90%", "motion": "bends AlI₄ groups"}, {"frequency_cm-1": 59, "symmetry": "B3g", "relative_intensity": null, "raman_active": true, "kinetic_energy": "I 91%", "motion": "bends AlI₄ groups"}, {"frequency_cm-1": 60, "symmetry": "B2g", "relative_intensity": null, "raman_active": true, "kinetic_energy": "I 92%", "motion": "bends AlI₄ groups"}, {"frequency_cm-1": 63, "symmetry": "Ag", "relative_intensity": null, "raman_active": true, "kinetic_energy": "I 94%", "motion": "bends AlI₄ groups"}, {"frequency_cm-1": 64, "symmetry": "B1u (∥ c)", "relative_intensity": 0, "raman_active": false, "kinetic_energy": "I 93%", "motion": "bends AlI₄ groups"}, {"frequency_cm-1": 68, "symmetry": "Au", "relative_intensity": null, "raman_active": false, "kinetic_energy": "I 67%, Na 26%", "motion": "bends AlI₄ groups"}, {"frequency_cm-1": 69, "symmetry": "B1g", "relative_intensity": null, "raman_active": true, "kinetic_energy": "I 66%, Na 29%", "motion": "bends AlI₄ groups"}, {"frequency_cm-1": 72, "symmetry": "B3u (∥ a)", "relative_intensity": 0, "raman_active": false, "kinetic_energy": "I 94%", "motion": "bends AlI₄ groups"}, {"frequency_cm-1": 74, "symmetry": "B2u (∥ b)", "relative_intensity": 0, "raman_active": false, "kinetic_energy": "I 81%", "motion": "bends AlI₄ groups"}, {"frequency_cm-1": 76, "symmetry": "B3g", "relative_intensity": null, "raman_active": true, "kinetic_energy": "I 80%", "motion": "bends AlI₄ groups"}, {"frequency_cm-1": 77, "symmetry": "Ag", "relative_intensity": null, "raman_active": true, "kinetic_energy": "I 92%", "motion": "bends AlI₄ groups"}, {"frequency_cm-1": 77, "symmetry": "B1u (∥ c)", "relative_intensity": 0, "raman_active": false, "kinetic_energy": "I 86%", "motion": "bends AlI₄ groups"}, {"frequency_cm-1": 79, "symmetry": "B2g", "relative_intensity": null, "raman_active": true, "kinetic_energy": "I 95%", "motion": "bends AlI₄ groups"}, {"frequency_cm-1": 83, "symmetry": "B3u (∥ a)", "relative_intensity": 0, "raman_active": false, "kinetic_energy": "I 94%", "motion": "bends AlI₄ groups"}, {"frequency_cm-1": 88, "symmetry": "B1u (∥ c)", "relative_intensity": 0, "raman_active": false, "kinetic_energy": "I 90%", "motion": "bends AlI₄ groups"}, {"frequency_cm-1": 88, "symmetry": "B3g", "relative_intensity": null, "raman_active": true, "kinetic_energy": "Na 52%, I 48%"}, {"frequency_cm-1": 88, "symmetry": "B2u (∥ b)", "relative_intensity": 21, "raman_active": false, "kinetic_energy": "Na 54%, I 45%"}, {"frequency_cm-1": 90, "symmetry": "Ag", "relative_intensity": null, "raman_active": true, "kinetic_energy": "I 94%", "motion": "bends AlI₄ groups"}, {"frequency_cm-1": 91, "symmetry": "B3u (∥ a)", "relative_intensity": 0, "raman_active": false, "kinetic_energy": "I 89%", "motion": "bends AlI₄ groups"}, {"frequency_cm-1": 91, "symmetry": "B1g", "relative_intensity": null, "raman_active": true, "kinetic_energy": "Na 67%, I 32%"}, {"frequency_cm-1": 92, "symmetry": "Au", "relative_intensity": null, "raman_active": false, "kinetic_energy": "Na 71%, I 29%"}, {"frequency_cm-1": 94, "symmetry": "B2g", "relative_intensity": null, "raman_active": true, "kinetic_energy": "I 95%", "motion": "bends AlI₄ groups"}, {"frequency_cm-1": 116, "symmetry": "Ag", "relative_intensity": null, "raman_active": true, "kinetic_energy": "Na 89%"}, {"frequency_cm-1": 117, "symmetry": "B3u (∥ a)", "relative_intensity": 40, "raman_active": false, "kinetic_energy": "Na 93%"}, {"frequency_cm-1": 119, "symmetry": "B1u (∥ c)", "relative_intensity": 12, "raman_active": false, "kinetic_energy": "Na 84%, I 16%"}, {"frequency_cm-1": 130, "symmetry": "B2g", "relative_intensity": null, "raman_active": true, "kinetic_energy": "Na 96%"}, {"frequency_cm-1": 133, "symmetry": "B2g", "relative_intensity": null, "raman_active": true, "kinetic_energy": "Na 88%"}, {"frequency_cm-1": 134, "symmetry": "Ag", "relative_intensity": null, "raman_active": true, "kinetic_energy": "Na 87%"}, {"frequency_cm-1": 139, "symmetry": "B3u (∥ a)", "relative_intensity": 2, "raman_active": false, "kinetic_energy": "Na 86%"}, {"frequency_cm-1": 142, "symmetry": "B1u (∥ c)", "relative_intensity": 10, "raman_active": false, "kinetic_energy": "Na 88%"}, {"frequency_cm-1": 148, "symmetry": "B2g", "relative_intensity": null, "raman_active": true, "kinetic_energy": "I 99%", "motion": "stretches Al–I symmetrically"}, {"frequency_cm-1": 148, "symmetry": "B1u (∥ c)", "relative_intensity": 0, "raman_active": false, "kinetic_energy": "I 99%", "motion": "stretches Al–I symmetrically"}, {"frequency_cm-1": 148, "symmetry": "B3u (∥ a)", "relative_intensity": 0, "raman_active": false, "kinetic_energy": "I 99%", "motion": "stretches Al–I symmetrically"}, {"frequency_cm-1": 148, "symmetry": "Ag", "relative_intensity": null, "raman_active": true, "kinetic_energy": "I 99%", "motion": "stretches Al–I symmetrically"}, {"frequency_cm-1": 312, "symmetry": "B3g", "relative_intensity": null, "raman_active": true, "kinetic_energy": "Al 88%", "motion": "stretches Al–I antisymmetrically"}, {"frequency_cm-1": 314, "symmetry": "B2u (∥ b)", "relative_intensity": 100, "raman_active": false, "kinetic_energy": "Al 88%", "motion": "stretches Al–I antisymmetrically"}, {"frequency_cm-1": 322, "symmetry": "B1g", "relative_intensity": null, "raman_active": true, "kinetic_energy": "Al 87%", "motion": "stretches Al–I antisymmetrically"}, {"frequency_cm-1": 327, "symmetry": "Au", "relative_intensity": null, "raman_active": false, "kinetic_energy": "Al 88%", "motion": "stretches Al–I antisymmetrically"}, {"frequency_cm-1": 341, "symmetry": "B1u (∥ c)", "relative_intensity": 89, "raman_active": false, "kinetic_energy": "Al 88%", "motion": "stretches Al–I antisymmetrically"}, {"frequency_cm-1": 343, "symmetry": "B2g", "relative_intensity": null, "raman_active": true, "kinetic_energy": "Al 88%", "motion": "stretches Al–I antisymmetrically"}, {"frequency_cm-1": 344, "symmetry": "Ag", "relative_intensity": null, "raman_active": true, "kinetic_energy": "Al 88%", "motion": "stretches Al–I antisymmetrically"}, {"frequency_cm-1": 345, "symmetry": "B3u (∥ a)", "relative_intensity": 14, "raman_active": false, "kinetic_energy": "Al 87%", "motion": "stretches Al–I antisymmetrically"}, {"frequency_cm-1": 347, "symmetry": "B3u (∥ a)", "relative_intensity": 77, "raman_active": false, "kinetic_energy": "Al 89%", "motion": "stretches Al–I antisymmetrically"}, {"frequency_cm-1": 352, "symmetry": "Ag", "relative_intensity": null, "raman_active": true, "kinetic_energy": "Al 88%", "motion": "stretches Al–I antisymmetrically"}, {"frequency_cm-1": 357, "symmetry": "B2g", "relative_intensity": null, "raman_active": true, "kinetic_energy": "Al 88%", "motion": "stretches Al–I antisymmetrically"}, {"frequency_cm-1": 366, "symmetry": "B1u (∥ c)", "relative_intensity": 2, "raman_active": false, "kinetic_energy": "Al 89%", "motion": "stretches Al–I antisymmetrically"}]}, "structure": {"cell": {"a": 14.714, "b": 8.063, "c": 8.014}, "sites": [["Na", "4c", 0.1523, 0.25, 0.0532], ["Al", "4c", 0.3986, 0.25, 0.3026], ["I", "4c", 0.0367, 0.25, 0.3855], ["I", "4c", 0.4483, 0.25, 0.6075], ["I", "8d", 0.2023, 0.4987, 0.7399]], "relaxed_in": "r²SCAN+rVV10", "starting_structure": "a measured one from the Crystallography Open Database"}, "ground_state": {"method": "r²SCAN+rVV10", "program": "dft", "energy_above_hull_meV_per_atom": 0, "magnetic_order": "none"}, "notes_on_the_results": {"notes": ["The second strongest line, at 341 cm⁻¹, is 89% as strong as the strongest, so a small error could make them change places.", "The Born charges, as means over directions and each element's atoms, are 1.21 for Na, 2.32 for Al and −0.88 for I. A line's dipole needn't follow from the mean Born charges, since their principal values run from −1.49 to −0.36 for I.", "The lowest vibration at Γ, at 16 cm⁻¹, is too near zero to tell whether the crystal would distort.", "The remaining notes are on the crystal's structure and ground state.", "The ground state's band edges weren't searched for again with spin–orbit coupling, so its gap with that may be too wide."]}, "run_times": {"this_property": ["r²SCAN+rVV10 finite-difference Γ-point phonons with their ground state (24 atoms, 18 k-points): 5.4 min on 16 vCPUs (Intel Xeon).", "r²SCAN DFPT permittivity and Born charges with their ground state (24 atoms, 18 k-points, further k-points of its own for the field's response): 65 s on 16 vCPUs (AMD EPYC).", "Together these used 1.7 vCPU-hours."]}}